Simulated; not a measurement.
{"formula": "CsOH", "space_group": "Cmc2_1", "property": "relaxed structure and ground state", "method": {"name": "r²SCAN", "program": "VASP 6.6.1", "in_general": "The crystal is relaxed with density functional theory in VASP, a plane-wave PAW code, using r²SCAN, a meta-GGA functional, with spin. DFT starts from a learned potential's guess (PET-MAD or PET-OMat) where that lies near the starting structure, and from the starting structure too where the guess goes far. A few collinear magnetic orders are tried wherever a moment survives, and the relaxation keeps the starting symmetry unless such an order lowers it. All this is at 0 K, for perfectly ordered crystals, without zero-point energy, spin–orbit coupling, a Hubbard U or long-range dispersion forces. VASP gives the energies, forces and stresses, and our own optimiser moves the atoms and the cell, with the stress corrected for the finite cutoff.", "caveats": ["At room temperature it is in Cmcm, with each H in one of two places at random. This is an ordered model of it."]}, "values": {"volume_Å3_per_atom": 18.53, "density_g_per_cm3": 4.48, "formation_energy_eV_per_atom": -1.406, "cohesive_energy_eV_per_atom": 3.35, "band_gap_eV": 4.52, "least_direct_gap_eV": 4.54, "magnetic_order": "none"}, "structure": {"cell": {"a": 4.334, "b": 11.415, "c": 4.495}, "sites": [["Cs", "4a", 0, 0.1384, 0], ["O", "4a", 0, 0.4064, 0.0311], ["H", "4a", 0, 0.4654, 0.8756]], "relaxed_in": "r²SCAN", "starting_structure": "a calculated one from the Materials Project", "before_relaxation": {"space_group": "Cmc2_1", "cell": {"a": 4.322, "b": 11.383, "c": 4.504}, "sites": [["Cs", "4a", 0, 0.1384, 0], ["O", "4a", 0, 0.4083, 0.0287], ["H", "4a", 0, 0.467, 0.8709]]}}, "notes_on_the_results": {"notes": ["Relaxed CsOH: space group Cmc2_1, 6 atoms in the primitive cell, 18.53 Å³ per atom, 4.48 g/cm³", "Neighbours: Cs has 7 O at 3.06 to 3.42 Å. O has 1 H at 0.97 Å and 7 Cs at 3.06 to 3.42 Å. H has 1 O at 0.97 Å, and faces 1 O at 2.13 Å (O–H···O 179°). The shortest Cs–Cs distance is 3.88 Å.", "Formation energy: −1.406 eV per atom, from bcc Cs (space group Im-3m), O₂ molecules and H₂ molecules.", "Cohesive energy: 3.35 eV per atom, from free atoms. The elements' own are Cs 0.69, O 2.81, H 2.33.", "Magnetism: no moments survive from a start with parallel spins.", "Band gap (r²SCAN): 4.52 eV, indirect, from Γ to the zone-boundary point k = (0, 1, 0). The least direct gap is 4.54 eV, at Γ. Here k is in the reciprocal axes of the conventional cell."]}, "run_times": {"this_calculation": ["VASP, r²SCAN single point, 2 runs (6 atoms): 46 s (48 k-points, spin-polarised, light settings) and 55 s (200 k-points) on 4 vCPUs (Intel Xeon).", "The learned potential PET-OMat, finite-difference Hessian to precondition DFT's relaxation (6 atoms): 9 s on 4 vCPUs (AMD EPYC).", "VASP, r²SCAN relaxation (6 atoms, 48 k-points, 5 steps): 2.3 min on 4 vCPUs (Intel Xeon).", "VASP, r²SCAN single point with band energies (6 atoms, 96 k-points, bands at 122 k-points): 91 s on 4 vCPUs (Intel Xeon).", "Together these used 23 vCPU-minutes."]}}